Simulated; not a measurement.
{"formula": "CaCu2O4", "space_group": "I4_1/a", "property": "point defect", "of": {"defect": "Cu on Ca's site"}, "method": {"name": "HSE06 supercell at one k-point, with the atoms held where r²SCAN left them after a search in PBEsol, and corrected for its size", "program": "VASP 6.6.1, with our DFT code for the band gap and the permittivities, and pydefect 0.10.1 for the correction", "known_error": "This sort of defect wasn't checked systematically, but donors' levels deeper than 0.1 eV were 0.3 eV from measured ones on average, and anion vacancies' 0.5 eV."}, "notes": ["Charges from +3 to −1 were calculated, in a supercell of 84 atoms whose images lie 10.2 Å apart. There, at one mean-value k-point, away from Γ, VASP relaxed 21 defect structures with PBEsol, and then, with r²SCAN, the best at each charge that the defect held. A relaxation stops, often at its first step in the second functional, once it is predicted to gain under 4 meV more in the first or 8 meV in the second, and that gain is counted. One that runs out of steps may have up to 50 meV left. The size correction (after Kumagai and Oba) uses a static permittivity of 10.1 to 14.5 by axis.", "Each charge's spin was chosen at a k-point that splits degenerate levels, and in PBEsol unless another came close there, so a higher one may be the true one. Only the nearest neighbours are listed, so longer bonds may be left out.", "The remaining notes are on the crystal's structure and ground state.", "In our tests on oxides and fluorides of Cu or Ag that is beyond divalent, the gap in r²SCAN was typically 45 to 65% narrower than HSE06's, which may itself be too wide."], "caution": "Some of these results are doubtful; see the notes after them.", "values": {"host_band_gap_eV": 2.27, "stable_charges": null, "transition_levels": [{"charges": "+2/0", "above_valence_band_eV": null, "below_conduction_band_eV": null}]}, "structure": {"origin_choice": 2, "cell": {"a": 5.706, "c": 9.391}, "sites": [["Ca", "4a", 0, 0.25, 0.125], ["Cu", "8d", 0, 0, 0.5], ["O", "16f", 0.1423, 0.0246, 0.3257]], "relaxed_in": "r²SCAN", "starting_structure": "a calculated one from the Materials Project"}, "ground_state": {"method": "r²SCAN", "program": "our DFT code", "energy_above_hull_meV_per_atom": 0, "magnetic_order": "none"}, "notes_on_the_results": {"notes": ["VASP then ran HSE06 on six of the defect's structures and on the perfect cell, with the atoms held. Those are the states that were stable in r²SCAN or might become so, with any other spin that lay lowest in PBEsol but that neither of the two could hold, and the hybrid hasn't tested any other charge. The valence-band top is the perfect cell's highest level, moved by r²SCAN's step from its k-point to the true top, and the gap of 2.3 eV is HSE06's by our DFT code.", "The study in r²SCAN has these doubts. A separate search, for the crystal's doping limits, found this defect lower, with a formation energy at the valence-band top of 0.97 eV at a charge of +1. So which charges are stable isn't settled, nor is any level or energy that this undercuts. The hybrid ran only on its structures, so a level beside a charge of +1 and 0 isn't settled here either.", "As the Fermi level rises through the gap, the defect's charge seems to go from +2 to 0. (+2/0) isn't settled, and came out 0.42 eV above the valence-band top and 1.85 eV below the conduction-band bottom. It takes more than one electron at once (negative U), and there the charge +1 lies 0.75 eV higher. No negative state was found to be stable in the gap (though the crossing (0/−1) lies only 0.43 eV inside the conduction band).", "Counting from the valence-band top, the study from r²SCAN's energies, in the same gap, has (+1/0) at 0.65 eV; (0/−1) at 1.98 eV. Not all of that study's levels are settled.", "At a charge of 0, with one unpaired electron and 73% of the atoms' spin on one Cu, it has 6 O at 2.10 to 2.36 Å, where Ca had 8 O at 2.42 to 2.46 Å (of which 2 O are now 2.64 Å away), and lies 0.3 Å off the site. At a charge of +2, with one unpaired electron and 66% of the atoms' spin on one Cu, it has 6 O at 1.92 to 2.29 Å, where Ca had 8 O at 2.42 to 2.46 Å (of which 2 O are now 2.66 to 2.77 Å away), and lies 0.5 Å off the site, and one O atom has moved 1.3 Å towards the defect's site, and two O have formed a bond of 1.42 Å.", "At a charge of +3, HSE06 leaves a force of 1.5 eV/Å, net of any in the perfect cell, on an atom of a localised state that misses being stable by 0.22 eV, so that state might gain up to some tenths of an eV by relaxing.", "Where Cu has a partly filled d or f shell, its levels are less sure, since its structures and spins come from semilocal functionals, and a hybrid too can misplace such a shell. At a charge of +2 a state with three unpaired electrons lay lowest in PBEsol, but had some of its charge in a band. So the one that was kept, with one unpaired electron, may be an excited state, and that charge more stable than it seems.", "These further numbers aren't settled. Another state at a charge of +2 isn't counted, since a carrier is held only weakly or loosely, and a distortion that wasn't calculated might trap it. If it is counted, then by HSE06's own states, at +3, +2, +1, 0 and −1, the uncounted state at a charge of +2 misses being stable by 0.57 eV.", "The remaining notes are on the crystal's structure and ground state.", "Learned potentials relaxed some other structures of this formula and put them higher, and DFT didn't calculate them, so one may still be lower."]}, "run_times": {"this_property": ["Our DFT code, r²SCAN single point (14 atoms, 4×4×4 k-mesh): 4 s on 4 vCPUs (AMD EPYC 9R45).", "Our DFT code, HSE06 single point with band energies (14 atoms, 5×5×5 k-mesh, bands at 2 k-points): 71 s on 16 vCPUs (AMD EPYC).", "Our DFT code, r²SCAN single point with band energies (14 atoms, 5×5×5 k-mesh, bands at 4 k-points): 27 s on 4 vCPUs (AMD EPYC 7571).", "Our DFT code, r²SCAN DFPT Γ-point phonons, permittivity and Born charges with their ground state (14 atoms, 144 k-points, further k-points of its own for the field's response): 92 s on 16 vCPUs (AMD EPYC).", "pydefect, finite-size charge corrections, 28 runs: 2 to 5 s each on 4 vCPUs, summing to 75 s.", "Its runs, timed or not, include those on the perfect crystal, and the semilocal search for the defect's structures."]}}